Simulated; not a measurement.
{"formula": "LaBiIn2Se4", "space_group": "P2/m", "property": "surface energy and work function", "of": {"face": "(1 0 -1)", "terminations": ["Se, with LaIn at 0.12 Å beneath it as cut", "Se, with BiIn at 0.09 Å beneath it as cut"]}, "method": {"name": "r²SCAN+rVV10 on a slab", "program": "dft", "known_error": "In our r²SCAN tests, work functions were 0.2 eV too low on average and up to 0.7 (37 faces of 16 crystals), and five elements' mean surface energies within 21% of measurement; compounds' are untested."}, "notes": ["The surface stress is rough: in our test on one face of a metal, it went from 0.8 to 1.9 N/m with the mesh and the thickness.", "The cut breaks 5.2 In–Se (3.22 to 3.24 Å), 2.6 Bi–Se (2.98 Å) and 2.6 La–Se (3.01 Å) bonds per nm², for the two new faces together.", "The slab's two sides differ, so its energy and stress are their means, and any pair of numbers is in the order of the terminations.", "The slab is bare and stoichiometric. A learned potential (PET-OMat) chose its cut and starting positions, from which r²SCAN+rVV10 relaxed it, with its middle held. A reconstruction may have been missed, and no other thickness was tried.", "The values leave out spin–orbit coupling.", "The remaining notes are on the crystal's structure and ground state.", "Without spin–orbit coupling, the gap in r²SCAN+rVV10 of a compound of Pb, Bi or Po can be far wider than the real one, as it is in PbTe and Bi₂Te₃."], "caution": "Some of these results are doubtful; see the notes after them.", "structure": {"cell": {"a": 7.438, "b": 4.297, "c": 7.887, "beta": 108.42}, "sites": [["La", "1a", 0, 0, 0], ["Bi", "1e", 0.5, 0.5, 0], ["In", "1f", 0, 0.5, 0.5], ["In", "1g", 0.5, 0, 0.5], ["Se", "2m", 0.2605, 0, 0.7754], ["Se", "2n", 0.2429, 0.5, 0.2232]], "relaxed_in": "r²SCAN+rVV10", "starting_structure": "a calculated one from the Alexandria database", "slab": {"atoms": 24, "thickness_A": 18.6, "surface_cell": {"a": 4.3, "b": 8.97, "gamma": 90.0}}}, "values": {"mean_surface_energy_J_per_m2": 0.39, "work_function_eV": null, "mean_tensile_surface_stress_averaged_over_directions_N_per_m": 0.2, "outer_atoms_move_out_from_slab_middle_A": [{"Se": -0.21}, {"Se": -0.1}]}, "ground_state": {"method": "r²SCAN+rVV10", "program": "dft", "energy_above_hull_meV_per_atom": 158, "magnetic_order": "none"}, "notes_on_the_results": {"notes": ["The crystal has next to no gap, but the slab has one of 0.21 eV, and its Fermi level is taken at the middle of that. So its levels are unreliable, and aren't given as values.", "The atoms of so soft a crystal can stay where the learned potential left them, with forces under the limit, so the outer atoms' moves are unsure.", "Another cut of this face gives 0.37 J/m².", "The remaining notes are on the crystal's structure and ground state.", "Spin–orbit coupling takes the ground state's density of states at the Fermi level from 0.00 to 0.02 per eV per atom."]}, "run_times": {"this_property": ["The learned potential PET-OMat, first guess at the structure, which DFT may not use (8 atoms): 9 s on 4 vCPUs (Intel Xeon).", "The learned potential PET-OMat, screening and relaxations of candidate slabs, 3 runs (at most 128 atoms): from 47 s (1 face) to 4.4 min (13 faces) on 16 vCPUs (AMD EPYC), summing to 6.5 min.", "r²SCAN+rVV10 relaxation in a fixed cell, 4 runs (cell with vacuum): from 43 s to 2.0 min (both of those: 32 atoms, 25 k-points, 5 steps) on 16 vCPUs, summing to 6.6 min.", "r²SCAN+rVV10 single point, 8 runs: from 20 s (16 atoms, 504 k-points) to 67 s (32 atoms, 49 k-points, cell with vacuum) on 16 vCPUs, summing to 6.0 min.", "r²SCAN+rVV10 single point with band energies, 4 runs (cell with vacuum): from 56 s (32 atoms, 49 k-points, bands at 16 k-points) to 3.0 min (48 atoms, 49 k-points, bands at 16 k-points) on 16 vCPUs, summing to 9.2 min.", "Together these used 7.5 vCPU-hours.", "These runs were for 4 cuts of its faces together."]}}